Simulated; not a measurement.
{"formula": "Ca8InGa2", "space_group": "C2/m", "property": "relaxed structure and formation energy", "method": {"name": "r²SCAN", "program": "dft", "known_error": "On alloys and other crystals with few anions or none in our tests, it missed measured formation enthalpies by 0.05 eV per atom and volumes by 1.5% on average. Its competing phases and elements may have used any of our builds. Put on one zero, their energies agreed within 0.13 meV per atom in nine of ten, but about one magnetic run in fifty ended in another state."}, "notes": ["A learned potential took the relaxation's first steps, and DFT finished it. No distortion of lower symmetry was looked for, except any that an order of spins or orbitals brings, so the crystal may be unstable against one.", "The hull is built from a list of measured and predicted phases of these elements, in the same method. Most of those were relaxed by a learned potential and then loosely by DFT, which in a few left the potential's cell as it was.", "The states at the Fermi level are averaged over about 0.1 eV.", "A label such as Ca1 counts that element's sites, in the structure's order.", "The formation energy is relative to fcc Ca, tetragonal In and α-Ga.", "Our list of phases has no other structure of this formula, so none was compared."], "caution": "Some of these results are doubtful; see the notes after them.", "values": {"formation_energy_eV_per_atom": -0.366, "energy_above_hull_meV_per_atom": 8, "cohesive_energy_eV_per_atom": 2.62, "band_gap_eV": 0.0, "states_at_fermi_level_per_eV_per_atom": 0.27, "unenhanced_sommerfeld_coefficient_mJ_per_K2_per_mol_of_atoms": 0.65, "density_g_per_cm3": 2.73, "volume_Å3_per_atom": 31.73, "magnetic_order": "ferromagnetic", "kind_of_order_is_decided_in_this_method": false, "net_moment_μB_per_formula_unit": 0.8, "dimensions_of_bonding": 3, "is_polar": false, "nearest_neighbours_Å": {"Ca–Ga": 3.05, "Ca–In": 3.28}, "neighbours": {"Ca1": "2 Ga at 3.24 Å, 1 In at 3.29 Å and 7 Ca at 3.52 to 3.98 Å", "Ca2": "3 Ga (1 at 3.05 and 2 at 3.37 Å), 1 In at 3.34 Å and 8 Ca at 3.52 to 3.81 Å", "Ca3": "3 Ga (1 at 3.05 and 2 at 3.52 Å) and 6 Ca at 3.56 to 3.65 Å", "Ca4": "1 Ga at 3.10 Å, 2 In at 3.28 Å and 10 Ca at 3.62 to 4.12 Å", "In": "8 Ca (4 at 3.28, 2 at 3.29 and 2 at 3.34 Å) [cube]", "Ga": "9 Ca at 3.05 to 3.52 Å"}, "lowest_mixture_of_other_formulas": [{"formula": "Ca28Ga11", "space_group": "Imm2", "share_of_atoms": 0.645, "formation_energy_eV_per_atom": -0.362, "structure_is_from": "the Materials Project"}, {"formula": "Ca8In3", "space_group": "P-1", "share_of_atoms": 0.333, "formation_energy_eV_per_atom": -0.423, "structure_is_from": "the Materials Project"}, {"formula": "Ca", "share_of_atoms": 0.022}], "energy_above_that_mixture_meV_per_atom": 8}, "structure": {"cell": {"a": 18.627, "b": 5.333, "c": 7.532, "beta": 111.07}, "sites": [["Ca", "4i", 0.0997, 0, 0.4593], ["Ca", "4i", 0.1726, 0, 0.9598], ["Ca", "4i", 0.3033, 0, 0.6964], ["Ca", "4i", 0.4701, 0, 0.2176], ["In", "2a", 0, 0, 0], ["Ga", "4i", 0.3205, 0, 0.3082]], "relaxed_in": "r²SCAN", "before_relaxation": {"source": "a calculated one from the Alexandria database", "space_group": "C2/m", "cell": {"a": 18.563, "b": 5.358, "c": 7.597, "beta": 111.37}, "sites": [["Ca", "4i", 0.0998, 0, 0.4608], ["Ca", "4i", 0.1729, 0, 0.9583], ["Ca", "4i", 0.3055, 0, 0.7005], ["Ca", "4i", 0.4707, 0, 0.2202], ["In", "2a", 0, 0, 0], ["Ga", "4i", 0.3206, 0, 0.311]]}}, "notes_on_the_results": {"notes": ["The relaxed crystal is itself among the listed phases, one from Alexandria.", "The magnetic order is undecided, since no order with opposed spins was tried. DFT often gives a metal weak moments that the real one lacks, so this one's may not be real."]}, "run_times": {"relaxation_and_ground_state": ["The learned potential PET-MAD, first guess at the structure, which DFT may not use (11 atoms): 15 s on 4 vCPUs (AMD EPYC).", "r²SCAN single point, 2 runs (11 atoms): 14 s (96 k-points, light settings) and 29 s (36 k-points, spin-polarised) on 4 vCPUs (AMD EPYC).", "r²SCAN single point, 4 runs (11 atoms): from 9 s (96 k-points, spin-polarised, light settings) to 43 s (315 k-points, spin-polarised) on 16 vCPUs (AMD EPYC), summing to 76 s.", "r²SCAN relaxation (11 atoms, 135 k-points, spin-polarised, 4 steps): 28 s on 16 vCPUs (AMD EPYC).", "r²SCAN single point with band energies (11 atoms, 315 k-points, bands at 193 k-points, spin-polarised): 55 s on 16 vCPUs (AMD EPYC).", "Together these used 46 vCPU-minutes."]}}